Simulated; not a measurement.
{"formula": "SmMg2Cu9", "space_group": "P6_3/mmc", "property": "electric field gradients and quadrupole couplings", "method": {"name": "r²SCAN", "program": "our DFT code", "known_error": "In our tests on 74 crystals, 83 quadrupole couplings of various elements lay typically 10% from the measured ones, and within 25% four times in five, though small ones can be far off."}, "notes": ["The gradients are for atoms at rest. Vzz is the tensor's principal value of largest size. A coupling is the size of eQVzz/h, for the isotope's tabulated quadrupole moment Q (Stone, IAEA, INDC(NDS)-0833, 2021). A site's number counts its element's sites in the structure's order.", "In our tests on five metals of lanthanides with 4f in the core, each relaxed in both codes, our DFT code's and VASP's gradients at atoms other than the lanthanide and Pt differed by up to a quarter, and small ones and their asymmetries by more.", "Any hyperfine field from the 4f moments of Sm is left out.", "The remaining notes are on the crystal's structure and ground state.", "Sm is calculated as trivalent, with its 4f electrons held in the core, so their moment and levels are left out. Its PAW file is pslibrary's, regenerated with an added f projector that was set by agreement with VASP."], "structure": {"cell": {"a": 4.986, "c": 16.039}, "sites": [["Sm", "2c", "1/3", "2/3", 0.25], ["Mg", "4f", "1/3", "2/3", 0.0316], ["Cu", "2a", 0, 0, 0], ["Cu", "2b", 0, 0, 0.25], ["Cu", "2d", "1/3", "2/3", 0.75], ["Cu", "12k", 0.1678, 0.3356, 0.623]], "relaxed_in": "r²SCAN", "starting_structure": "a calculated one from the Materials Project"}, "values": {"sites": {"Sm": {"Vzz_1e21_V_per_m2": null}, "Mg": {"Vzz_1e21_V_per_m2": 0.0}, "Cu1": {"Vzz_1e21_V_per_m2": -4.18, "asymmetry": 0.0, "Vzz_axis": "along c", "isotope": "63Cu", "quadrupole_coupling_size_MHz": 22.2, "highest_NQR_line_MHz": 11.1}, "Cu2": {"Vzz_1e21_V_per_m2": -4.06, "asymmetry": 0.0, "Vzz_axis": "along c", "isotope": "63Cu", "quadrupole_coupling_size_MHz": 21.6, "highest_NQR_line_MHz": 10.8}, "Cu3": {"Vzz_1e21_V_per_m2": -4.84, "asymmetry": 0.0, "Vzz_axis": "along c", "isotope": "63Cu", "quadrupole_coupling_size_MHz": 25.8, "highest_NQR_line_MHz": 12.9}, "Cu4": {"Vzz_1e21_V_per_m2": -4.32, "asymmetry": 0.61, "Vzz_axis": "at 39° to its shortest bond (to Cu)", "isotope": "63Cu", "quadrupole_coupling_size_MHz": 23.0, "highest_NQR_line_MHz": 12.2}}}, "ground_state": {"method": "r²SCAN", "program": "our DFT code", "energy_above_hull_meV_per_atom": 0, "magnetic_order_without_4f_moments": "none"}, "notes_on_the_results": {"notes": ["In 10²¹ V/m², Vzz comes out as +8.66 (asymmetry 0.00) at Sm. That isn't given as a value, since the 4f electrons are frozen as a round shell, which leaves out their own gradient.", "By Löwdin's projections, Cu1's d orbitals hold 9.81 electrons, and dxy + dx²−y² − (dxz + dyz)/2 − dz² is +0.02, with z along the axis of Vzz; Cu3's d orbitals hold 9.74 electrons, and dxy + dx²−y² − (dxz + dyz)/2 − dz² is +0.01, with z along the axis of Vzz; Cu4's d orbitals hold 9.79 electrons, and dxy + dx²−y² − (dxz + dyz)/2 − dz² is +0.01, with z along the axis of Vzz. These counts move charge from anions to cations, so they compare only between sites with like neighbours, and to about 0.03 electron. A positive imbalance makes Vzz more positive, but uneven p orbitals, which aren't counted, often outweigh it.", "At Mg, Vzz is under 0.005 in size, and is counted as zero."]}, "run_times": {"this_property": ["Our DFT code, r²SCAN single point with electric field gradients, 2 runs (24 atoms): 13 s (300 k-points) and 40 s (676 k-points) on 16 vCPUs (AMD EPYC).", "Our DFT code, r²SCAN single point (24 atoms, 400 k-points): 34 s on 16 vCPUs (AMD EPYC).", "Together these used 23 vCPU-minutes."]}}